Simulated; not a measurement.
{"formula": "BaPt4Si4", "space_group": "I4/m", "property": "plasma frequency and Fermi velocity", "method": {"name": "r²SCAN", "program": "The DFT code and BoltzTraP2 26.3.1", "known_error": "In our tests on 28 metals, its plasma frequencies missed the measured ones by 13% in the median and were mostly too high, most of all in the magnets Fe and FeSn, at 1.7 and 2.6 times the measured."}, "notes": ["BoltzTraP2 interpolated the bands from 527 irreducible k-points. The sums over the Fermi surface are at 300 K, without spin–orbit coupling. The plasma frequency is Drude's, unscreened. All electrons are taken to have one mean free path λ, which isn't calculated. Correlations that make electrons heavier are left out."], "values": {"plasma_frequency_eV": 2.49, "rms_fermi_velocity_1e5_m_per_s": 4.38, "resistivity_times_mean_free_path_1e-16_ohm_m2": 38.9, "lowest_plasma_frequency_eV": 2.4, "highest_plasma_frequency_eV": 2.65, "resistivity_times_mean_free_path_along_best_axis_1e-16_ohm_m2": 35.6, "resistivity_times_mean_free_path_along_worst_axis_1e-16_ohm_m2": 40.7}, "structure": {"cell": {"a": 8.508, "c": 4.6}, "sites": [["Ba", "2a", 0, 0, 0], ["Pt", "8h", 0.1871, 0.3375, 0], ["Si", "8h", 0.1203, 0.6114, 0]], "relaxed_in": "r²SCAN", "starting_structure": "a calculated one, made by putting other elements into a structure from the Materials Project or the Crystallography Open Database and relaxing it with the learned potential PET-OMat"}, "ground_state": {"method": "r²SCAN", "program": "dft", "energy_above_hull_meV_per_atom": 5, "magnetic_order": "none"}, "notes_on_the_results": {"notes": ["The plasma frequency is 2.40 eV in the ab plane and 2.65 along c, with a root mean square of 2.49. On their own k-mesh, these sums have 0.23 states per eV and atom at the Fermi level.", "The resistivity times λ is 40.7 × 10⁻¹⁶ Ω m² in the ab plane and 35.6 along c, with a harmonic mean of 38.9.", "The remaining notes are on the crystal's structure and ground state.", "The crystal's relaxation began in space group I4 with 9 atoms in the primitive cell, and ended within 0.03 Å of the higher symmetry of space group I4/m."]}, "run_times": {"this_property": ["r²SCAN single point with band energies (9 atoms, 320 k-points, bands at 75 k-points): 18 s on 4 vCPUs (AMD EPYC).", "r²SCAN single point with band energies, 4 runs (9 atoms, 320 k-points): from 11 s (bands at 168 k-points) to 14 s (bands at 527 k-points) on 16 vCPUs (AMD EPYC), summing to 49 s.", "BoltzTraP2, band interpolation and Boltzmann transport, 3 runs (9 atoms, 3 bands): from 5 s (75 irreducible k-points) to 6 s (527 irreducible k-points) on 4 vCPUs (AMD EPYC), summing to 16 s.", "Together these used 15 vCPU-minutes."]}}